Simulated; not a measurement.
{"material": "amorphous Si₈₂Na₁₀Zr₈ oxide", "family": "silicate glasses and oxynitrides", "design": {"base": "Si", "second": "Zr", "second_percent": 8, "third": "Na", "third_percent": 10, "fourth": null, "fourth_percent": 0, "nitrogen": 0}, "nominal_atomic_percent": {"Na": 3.51, "O": 64.91, "Si": 28.77, "Zr": 2.81}, "method": "One cell of this glass, which learned potentials quenched from the melt and DFT then relaxed. One cell's values scatter about the glass's. Springs kept the hot anions from pairing. So fast a quench leaves more disorder than a real glass has, and the composition may really crystallise or unmix. VASP then calculated the cells in r²SCAN+rVV10 at one k-point, without spin. A cell counts as relaxed if no force is over 0.15 eV/Å. A learned potential proposes how the ions follow a strain or a field, and directions in which it slides are pinned. That can leave one cell's modulus a fifth too high. The moduli are Voigt's averages, an upper bound. Neighbours are counted within 1.32 times the cation's usual distance to its three nearest anions, and their means are over the cations. The mean bond length averages each kind of bond's median. The formation energy is from the elements' crystals and molecules, whose runs had their own cutoff and k-meshes, with no correction. The electrons' responses are plain r²SCAN's. The spectrum is of independent electrons on a finer mesh, with the empty bands raised by HSE06's shift. Tauc's line is fitted where α is 30,000 to 200,000 per cm, and no gap is given where it ends well below the cells' lowest transitions. The index is at 633 nm, from ε∞ in a finite field, with that spectrum's dispersion.", "check_against_measurements": {"summary": "Against measurements on dense films and bulk glasses of oxides and oxynitrides, this method's mean error, and its root-mean-square error in a change, were: density 1% low and 5% (45 cases); Young's modulus 18% low and 21% (29 cases); index 1% high and 3% (34 cases); dielectric constant κ 3% low and 37% (76 cases); Tauc gap 13% low and 23% (31 cases, and 1 with no value). Over amorphous materials of all sorts, they were 1% high and 2% for 50 bond lengths, and 1% high and 13% for 53 coordination numbers. No formation energy or thermal conductivity was compared.", "properties": {"density": {"bar": "met", "least_change_taken_as_resolved": "12%"}, "Young's modulus": {"bar": "missed, with an error in a change of 21% (23% among films), against a bar of 11% and 64% for predicting no change", "least_change_taken_as_resolved": "26%"}, "refractive index": {"bar": "missed, with an error in a change of 4.1% among films, against a bar of 3.5% and 19% for predicting no change", "least_change_taken_as_resolved": "7%"}, "dielectric constant κ": {"bar": "missed, with an error in a change of 37% (45% among films), against a bar of 15% and 90% for predicting no change", "least_change_taken_as_resolved": "45%"}, "Tauc gap": {"bar": "missed, with an error in a change of 23%, against a bar of 9% and 39% for predicting no change", "least_change_taken_as_resolved": "26%"}, "mean bond length": {"bar": "missed, with an error in a change of 2.7% among films, against a bar of 2% and 22% for predicting no change", "least_change_taken_as_resolved": "4%"}, "mean coordination number": {"bar": "missed, with an error in a change of 13% (15% among films), against a bar of 10% and 69% for predicting no change", "least_change_taken_as_resolved": "17%"}}}, "atoms_in_the_cell": {"Na": 4, "O": 66, "Si": 29, "Zr": 3}, "density_g_per_cm3": 2.472, "youngs_modulus_gpa": 69.217, "mean_coordination": 4.361, "mean_bond_length_angstrom": 1.823, "formation_energy_ev_per_atom": -2.979, "static_dielectric_constant": 5.227, "refractive_index": 1.516, "tauc_gap_ev": 6.222, "bulk_modulus_gpa": 45.841, "shear_modulus_gpa": 27.724, "electronic_dielectric_constant": 2.269, "hse06_gap_between_levels_at_gamma_ev": 6.153, "failures": [], "structure_from_the_learned_potential": {"cubic_cell_side_angstrom": 11.464, "positions_angstrom": {"Na": [[11.388, 1.976, 3.97], [2.3, 8.482, 10.358], [7.646, 11.072, 4.05], [3.221, 7.505, 6.216]], "O": [[5.297, 1.031, 10.951], [6.545, 3.818, 8.437], [9.208, 7.195, 6.338], [6.178, 1.189, 8.509], [2.392, 10.771, 4.608], [5.237, 6.535, 9.997], [4.557, 0.567, 5.572], [1.576, 0.818, 7.797], [0.041, 10.015, 3.713], [10.735, 1.423, 9.165], [1.678, 1.572, 10.643], [10.75, 10.583, 7.479], [9.535, 0.435, 11.349], [10.672, 7.775, 2.316], [6.724, 5.195, 6.165], [1.961, 8.248, 3.972], [9.314, 8.879, 4.214], [1.473, 9.855, 8.696], [10.777, 1.715, 6.505], [7.499, 7.337, 11.141], [3.336, 7.606, 8.455], [5.409, 11.024, 1.596], [10.135, 7.64, 11.342], [5.323, 8.625, 0.287], [5.953, 8.872, 2.894], [8.928, 6.847, 9.038], [11.229, 0.862, 1.835], [8.944, 3.998, 2.069], [4.056, 2.516, 9.096], [3.467, 9.255, 2.004], [6.512, 1.679, 4.434], [0.855, 3.199, 8.096], [9.12, 2.302, 4.631], [4.56, 9.315, 5.061], [1.73, 4.032, 11.31], [8.253, 2.27, 9.826], [3.738, 1.617, 1.554], [10.64, 3.171, 0.279], [5.125, 3.091, 6.304], [6.498, 4.372, 3.665], [0.966, 9.105, 6.134], [11.071, 5.529, 1.36], [8.681, 11.388, 8.925], [11.006, 8.067, 8.09], [3.969, 4.21, 2.024], [0.835, 6.596, 10.863], [3.27, 10.312, 6.982], [3.743, 11.397, 9.205], [9.075, 5.226, 11.133], [7.987, 6.495, 4.203], [2.825, 5.253, 9.497], [9.656, 10.174, 1.886], [8.256, 2.376, 7.204], [7.091, 8.697, 5.289], [8.603, 0.988, 2.363], [1.376, 7.885, 1.336], [5.441, 6.806, 4.576], [3.925, 2.56, 4.069], [3.234, 6.157, 0.346], [4.588, 5.376, 7.641], [3.469, 6.711, 2.739], [5.626, 6.162, 1.159], [8.576, 9.169, 7.712], [8.72, 0.055, 6.224], [1.734, 2.835, 2.567], [6.289, 2.149, 1.667]], "Si": [[8.456, 7.791, 5.028], [4.834, 1.148, 9.43], [8.944, 6.767, 10.68], [3.754, 10.672, 5.502], [9.896, 4.486, 0.878], [5.102, 2.035, 5.062], [2.53, 11.029, 8.213], [3.352, 2.823, 2.593], [9.125, 10.672, 7.568], [5.047, 9.461, 1.657], [7.302, 2.391, 8.512], [4.136, 5.735, 1.625], [5.925, 7.144, 11.34], [5.743, 8.395, 4.428], [5.742, 4.349, 7.13], [2.031, 5.567, 10.94], [9.738, 0.3, 1.5], [9.164, 1.674, 6.077], [6.651, 5.63, 4.594], [5.237, 1.118, 1.093], [0.341, 9.374, 7.608], [11.354, 7.092, 0.9], [1.286, 9.576, 4.606], [9.334, 1.056, 9.897], [10.307, 9.167, 2.953], [2.521, 8.0, 2.458], [4.053, 6.288, 8.888], [9.413, 7.771, 7.836], [0.191, 1.747, 7.874]], "Zr": [[7.681, 2.747, 3.013], [2.241, 3.068, 9.513], [0.815, 2.258, 0.817]]}}, "structure_relaxed_by_dft": {"cubic_cell_side_angstrom": 11.453, "positions_angstrom": {"Na": [[11.361, 2.05, 3.959], [2.282, 8.481, 10.375], [7.645, 11.047, 4.048], [3.195, 7.513, 6.232]], "O": [[5.299, 1.035, 10.934], [6.548, 3.83, 8.43], [9.204, 7.184, 6.324], [6.183, 1.193, 8.492], [2.38, 10.774, 4.613], [5.242, 6.523, 9.987], [4.545, 0.57, 5.594], [1.57, 0.81, 7.766], [0.029, 10.001, 3.719], [10.729, 1.421, 9.153], [1.695, 1.564, 10.612], [10.735, 10.572, 7.469], [9.528, 0.435, 11.337], [10.667, 7.756, 2.322], [6.729, 5.195, 6.154], [1.959, 8.248, 3.97], [9.284, 8.875, 4.199], [1.464, 9.854, 8.709], [10.765, 1.706, 6.489], [7.499, 7.336, 11.135], [3.322, 7.609, 8.468], [5.405, 11.02, 1.594], [10.128, 7.631, 11.334], [5.319, 8.619, 0.288], [5.953, 8.864, 2.893], [8.92, 6.824, 9.03], [11.217, 0.867, 1.839], [8.956, 3.982, 2.081], [4.069, 2.532, 9.08], [3.466, 9.256, 2.006], [6.506, 1.659, 4.432], [0.858, 3.201, 8.082], [9.109, 2.303, 4.62], [4.544, 9.307, 5.048], [1.736, 4.019, 11.304], [8.252, 2.281, 9.82], [3.73, 1.62, 1.545], [10.643, 3.157, 0.273], [5.123, 3.097, 6.299], [6.481, 4.363, 3.654], [0.967, 9.097, 6.137], [11.073, 5.514, 1.36], [8.669, 11.385, 8.912], [10.995, 8.055, 8.09], [3.971, 4.208, 2.031], [0.832, 6.586, 10.85], [3.262, 10.286, 6.982], [3.744, 11.399, 9.186], [9.065, 5.215, 11.138], [7.97, 6.492, 4.179], [2.831, 5.249, 9.49], [9.658, 10.155, 1.87], [8.255, 2.378, 7.193], [7.073, 8.677, 5.3], [8.583, 0.969, 2.366], [1.377, 7.88, 1.332], [5.423, 6.791, 4.568], [3.927, 2.55, 4.067], [3.235, 6.145, 0.346], [4.586, 5.386, 7.627], [3.467, 6.71, 2.734], [5.629, 6.158, 1.16], [8.564, 9.152, 7.713], [8.703, 0.048, 6.209], [1.73, 2.841, 2.567], [6.281, 2.154, 1.66]], "Si": [[8.44, 7.782, 5.022], [4.839, 1.155, 9.412], [8.938, 6.755, 10.67], [3.745, 10.663, 5.506], [9.897, 4.471, 0.881], [5.098, 2.026, 5.068], [2.525, 11.016, 8.208], [3.35, 2.822, 2.596], [9.108, 10.657, 7.559], [5.047, 9.457, 1.658], [7.303, 2.4, 8.503], [4.139, 5.73, 1.627], [5.926, 7.14, 11.328], [5.729, 8.382, 4.429], [5.74, 4.356, 7.124], [2.031, 5.557, 10.928], [9.729, 0.294, 1.499], [9.153, 1.665, 6.066], [6.639, 5.623, 4.583], [5.231, 1.12, 1.084], [0.339, 9.365, 7.613], [11.348, 7.082, 0.901], [1.281, 9.572, 4.61], [9.328, 1.06, 9.887], [10.293, 9.151, 2.95], [2.519, 8.001, 2.456], [4.052, 6.288, 8.882], [9.405, 7.753, 7.828], [0.192, 1.747, 7.857]], "Zr": [[7.671, 2.738, 3.014], [2.25, 3.074, 9.49], [0.835, 2.243, 0.811]]}}, "run_times": ["melt and quench on the learned potential PET-MAD-S 1.6 (with VASP's single points, to correct its pressure), 6 runs (99 to 102 atoms): 5,955 to 6,987 s each on 4 vCPUs (AMD EPYC).", "r²SCAN+rVV10 relaxation in VASP, 6 runs (99 to 102 atoms): 425 to 2,200 s each on 16 vCPUs (AMD EPYC, Intel Xeon).", "r²SCAN response to a field in VASP, 4 runs (99 to 102 atoms): 851 to 2,695 s each on 16 vCPUs (AMD EPYC, Intel Xeon).", "r²SCAN response to a field in VASP (again, by damped steps, as the Born charges had missed their sum rule), 3 runs (99 to 102 atoms): 1,030 to 2,460 s each on 16 vCPUs (AMD EPYC, Intel Xeon).", "r²SCAN+rVV10 force constants in VASP, 4 runs (99 to 102 atoms): 1,300 to 1,603 s each on 16 vCPUs (AMD EPYC, Intel Xeon).", "r²SCAN+rVV10 elastic constants in VASP, 6 runs (99 to 102 atoms): 1,338 to 2,558 s each on 16 vCPUs (AMD EPYC, Intel Xeon).", "HSE06 levels in VASP, 4 runs (99 to 102 atoms): 145 to 246 s each on 16 vCPUs (AMD EPYC, Intel Xeon).", "r²SCAN optical spectrum in VASP, 4 runs (99 to 102 atoms): 487 to 911 s each on 16 vCPUs (AMD EPYC, Intel Xeon)."]}